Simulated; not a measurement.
{"formula": "BiSe2", "space_group": "C2/m", "property": "point defect", "of": {"defect": "S on Se's site", "site": ["Se", "4i", 0.3126, 0, 0.3795]}, "method": {"name": "HSE06 supercell at one k-point, with the atoms held where r²SCAN+rVV10 left them after a search in PBEsol, and corrected for its size", "program": "VASP 6.6.1, with our DFT code for the band gap and the permittivities, and pydefect 0.10.1 for the correction"}, "notes": ["Charges from +2 to −2 were calculated, in a supercell of 48 atoms whose images lie 10.9 Å apart. There, at one mean-value k-point, away from Γ, VASP relaxed 16 defect structures with PBEsol, and then, with r²SCAN+rVV10, the best at each charge that the defect held. A relaxation stops, often at its first step in the second functional, once it is predicted to gain under 4 meV more in the first or 8 meV in the second, and that gain is counted. One that runs out of steps may have up to 50 meV left. The size correction (after Kumagai and Oba) uses a static permittivity of 16 to 101 by axis, from our DFT code's perturbation theory with r²SCAN. That functional gives this crystal a direct gap of only 0.54 eV, so the permittivity is a rough one, from a coarse k-mesh that avoids the points of high symmetry. Of two sites it is on the one that is lowest at a charge of 0, by 0.07 eV in PBEsol. Its other charges were started only there, and on another site its levels may differ.", "An electron that might trap itself beside it wasn't sought. Only the nearest neighbours are listed, so longer bonds may be left out.", "The remaining notes are on the crystal's structure and ground state.", "A crystal with this formula and space group has been made, but this one began from another, predicted structure, and needn't have the same arrangement of atoms.", "The ground state's two gaps alone don't show whether spin–orbit coupling has inverted the bands.", "Without spin–orbit coupling, the gap in r²SCAN+rVV10 of a compound of Pb, Bi or Po can be far wider than the real one, as it is in PbTe and Bi₂Te₃.", "With spin–orbit coupling a gap in r²SCAN+rVV10 is usually too narrow, unless the bands are inverted, so it needn't be nearer the real one than the gap without."], "caution": "The crystal's structure or ground state is in some doubt; see the notes after the results.", "values": {"host_band_gap_eV": 0.79, "stable_charges": [0], "transition_levels": []}, "structure": {"cell": {"a": 10.944, "b": 4.174, "c": 9.276, "beta": 127.7}, "sites": [["Bi", "4i", 0.0419, 0, 0.3251], ["Se", "4i", 0.3126, 0, 0.3795], ["Se", "4i", 0.4181, 0, 0.0426]], "relaxed_in": "r²SCAN+rVV10", "starting_structure": "a calculated one from the Alexandria database"}, "ground_state": {"method": "r²SCAN+rVV10", "program": "our DFT code", "energy_above_hull_meV_per_atom": 41, "magnetic_order": "none"}, "notes_on_the_results": {"notes": ["VASP then ran HSE06 on one of the defect's structures and on the perfect cell, with the atoms held. Those are the states that were stable in r²SCAN or might become so, and the hybrid hasn't tested any other charge. The valence-band top is the perfect cell's highest level, moved by r²SCAN's step from its k-point to the true top, and the gap of 0.8 eV is HSE06's by our DFT code. These values leave out spin–orbit coupling, which narrows the ground state's gap by 0.36 eV.", "The defect is neutral at every Fermi level, with no level found in the gap. No positive state was found to be stable in the gap. No negative state was found to be stable in the gap.", "Counting from the valence-band top, the study from r²SCAN+rVV10's energies, in the same gap, has no level in the gap.", "At a charge of 0, it has 3 Bi at 2.56 to 2.92 Å and 1 Se at 3.23 Å, where Se had 3 Bi at 2.68 to 3.01 Å and 1 Se at 3.26 Å.", "The remaining notes are on the crystal's structure and ground state.", "Another structure of this formula, one from the Materials Project in space group C2/m too but with its atoms arranged differently, lies 26 meV per atom below the crystal."], "on_the_method": {"known_error": "This sort of defect wasn't checked systematically, but donors' levels deeper than 0.1 eV were 0.3 eV from measured ones on average, and anion vacancies' 0.5 eV."}}, "run_times": {"this_property": ["Our DFT code, r²SCAN single point, 2 runs (6 atoms): 7 s (72 k-points) and 15 s (240 k-points) on 4 vCPUs (AMD EPYC).", "Our DFT code, r²SCAN single point with band energies (6 atoms, 160 k-points, bands at 226 k-points): 12 s on 16 vCPUs (AMD EPYC).", "Our DFT code, r²SCAN single point with band energies, 2 runs (6 atoms, 160 k-points): 14 s (bands at 60 k-points) and 18 s (bands at 101 k-points) on 4 vCPUs (AMD EPYC).", "Our DFT code, HSE06 single point with band energies (6 atoms, 108 k-points, bands at 9 k-points): 2.4 min on 16 vCPUs (Intel Xeon).", "Our DFT code, r²SCAN single point with band energies (6 atoms, 135 k-points, bands at 4 k-points): 14 s on 4 vCPUs (Intel Xeon).", "Our DFT code, r²SCAN DFPT permittivity and Born charges with their ground state (6 atoms, 60 k-points): 2.0 min on 16 vCPUs (Intel Xeon).", "Our DFT code, r²SCAN DFPT Γ-point phonons with their ground state (6 atoms, 60 k-points): 3.4 min on 16 vCPUs (Intel Xeon).", "pydefect, finite-size charge corrections, 12 runs: 2 to 5 s each on 4 vCPUs (Intel Xeon), summing to 32 s.", "Its runs, timed or not, include those on the perfect crystal, and the semilocal search for the defect's structures."]}}